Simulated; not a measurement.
{"property": "core-level binding energies and their shifts (XPS)", "surface": "bare β-Si₃N₄(10-10)", "species": "SiCl4 (silicon tetrachloride), adsorbed whole. 1 of its Cl is bonded to 1 Si of the surface.", "structure_from": "r²SCAN+rVV10 in our DFT code relaxed it, after a search with a learned potential. It's the lowest structure found in which the adsorbate stays whole, but the search also met a lower product of a reaction. In that functional it lies at -0.80 eV from the clean slab and the free adsorbate.", "series": ["Core levels after adsorption of the chlorosilanes on bare β-Si₃N₄(10-10), changing the number of Cl", "Core levels after adsorption of the compounds MCl4 on bare β-Si₃N₄(10-10), changing the central atom M"], "slab": "The slab was cut from the bulk crystal, with six planes of Si. Its lowest layers are held at the bulk's places, and their cut bonds are capped with H. Its top was annealed with the learned potential PET-MAD-S 1.6, and r²SCAN+rVV10 then chose among several forms. Here its cell has 37 Si, 48 N, 12 H and 4 Cl in all, on 1.32 nm², which makes 0.76 of the added species per nm². This is the cleaved face, on which half of the threefold Si atoms have sunk towards a fourth N. It has states in the gap.", "definition": "A binding energy is the energy that takes one electron out of that atom's core shell, with the other electrons relaxed and the nuclei held, as in the main line of an X-ray photoelectron spectrum (XPS). It counts from the clean face's vacuum level, with the substrate's own lines held where they are on the clean face, as spectra are aligned in practice. A measured spectrum counts from the sample's Fermi level, and so lies several eV lower, so it's the distances between the lines here, the substrate's included, that compare with one. A shift is this line less the other, so that a positive one is a higher binding energy. Its initial-state part is the change in the depth of the shell's Kohn–Sham level without a hole, and its final-state part is the rest, which is negative where the hole is better screened. Satellites, multiplets and vibrations are left out.", "method": "Plane-wave PAW DFT in VASP 6.6.1, in r²SCAN, HSE06 and PBEsol, all on that one structure, with a cutoff of 450 eV, real-space projectors, Gaussian smearing of 0.05 eV, the Γ point, and the Coulomb kernel cut off across the vacuum. The PAW files are Si_GW, N_GW, H and Cl_GW. Each energy is the difference of two self-consistent total energies, with and without the hole (ΔSCF). The hole is spherical and has no spin, and the rest of the core is frozen. The runs have no spin. The electron leaves the slab. Our own classical correction turns the thin slab, with a hole in every cell, into a thick solid with one hole. It treats the hole as a charge in a layered dielectric (after Komsa and Pasquarello, Phys. Rev. Lett. 110, 095505, 2013), whose permittivity is the slab's own answer to a field in r²SCAN. With a hole the bands' fillings are held, with few or no empty bands, so VASP's warnings of too few bands and of their order are expected. The energy is minimised until a step gains under 3 meV, or for at most 16 steps (twice, if those still gain over 30), in PBEsol from the ground state's orbitals, and then in each other functional from the last one's. That aims at the state which grows out of the ground state, though where the hole pulls an empty level down, electrons can drift into it. Charges are Bader's, from critic2, and count the hole's own. They're only a rough guide to a shift, since a hole makes its atom's basin swell, and the border between two atoms of one element moves easily. So a species' gain of Bader electrons overstates what the hole draws from the slab, most of all where its atom is bonded to the surface. A bond here is a distance within about 0.4 Å of the sum of two covalent radii.", "scale": "The calculation gives only differences, so each functional is made to match one measured line of each element, which no shift depends on: Si 2p3/2 at 107.1 eV in SiH4 gas (our estimate from the 107.3 eV that Ozaki et al., 2016 give for Si 2p, which we take for the doublet's centre); Cl 2p3/2 at 207.39 eV in HCl gas (as given by Beach, 1985); N 1s at 405.52 eV in NH3 gas (as given by Jana and Herbert, 2023).", "known_errors": "Our lab check was on OH, water and small molecules on oxides, half of them on TiO₂. r²SCAN missed 14 measured shifts between two lines of one element in one sample by 0.30 eV on average, or 11% of their mean size (HSE06 by 0.31 eV and PBEsol by 0.29 eV), and by 1.1 at most, and had the right sign in 14 of the 14 of 0.2 eV or more. It missed 4 distances between lines of unlike elements by 0.34 eV on average, or 0.16% (HSE06 by 0.26 eV and PBEsol by 0.53 eV), and by 0.5 at most. That met our own marks. It had no case like this one, with such a species on this sort of substrate, so these values' errors may be larger. On the molecules by which we chose the PAW files, r²SCAN's shifts differed on average from those of all-electron PySCF, whose whole core relaxes, by 0.18 eV for Si (7%; 6 molecules; 0.11 eV in the final-state part alone), 0.09 eV for Cl (3%; 7 molecules; 0.03 eV in the final-state part alone) and 0.04 eV for N (1%; 8 molecules; 0.02 eV in the final-state part alone). In tests on a few insulators and semiconductors, a line moved by 0.03 eV on average and 0.16 at most with the holes twice as far apart, at the same coverage (21 holes, in PBEsol); by 0.03 eV on average and 0.10 at most with a thicker slab (9 holes, in PBEsol); by 0.01 eV on average and 0.08 at most with a finer k-mesh (15 holes, in PBEsol); by 0.03 eV on average and 0.13 at most with a cutoff of 600 eV and exact projectors (9 holes, in r²SCAN). Between our thin slabs of one compound, the distance of the substrate's own lines from each other varies by up to about 0.4 eV (0.7 in SrTiO₃). No shift of a surface species from a free molecule was checked against measurements, and such a one also has the error of the face's vacuum level. The lines are for this coverage, and include the field of the species in the other cells. In three PBEsol tests outside metals, a quarter of the coverage moved a line by 0.14 to 0.37 eV, or 14 to 27% of the species' change to the vacuum level. A line also depends on its structure: bonds 0.02 Å shorter moved one molecule's Hf 4f by 0.22 eV.", "substrate": {"about": "Its own lines are of a hole on one atom near the clean slab's middle, which is only 2 Å under its outermost atoms, moved by their initial-state shifts to the mean of that element's atoms there.", "binding_energy_eV": {"Si 2p3/2": {"r²SCAN": 107.39, "HSE06": 107.44, "PBEsol": 107.27}, "N 1s": {"r²SCAN": 403.51, "HSE06": 403.59, "PBEsol": 403.66}}, "standard_deviation_of_those_atoms'_levels_in_r²SCAN_eV": {"Si": 0.34, "N": 0.62}, "electronic_permittivity_in_the_slab's_middle_in_r²SCAN": 4.0, "change_of_the_vacuum_level_from_the_clean_face's_in_r²SCAN_eV": -0.88}, "lines": [{"line": "Si 2p3/2", "atom": "Si1", "which_is": "Si in SiCl4, bonded to 4 Cl", "atoms_like_it_with_itself": 1, "bond_lengths_ang": {"Cl": [1.98, 2.0, 2.01, 2.14]}, "height_over_the_clean_face's_outermost_heavy_atom_ang": 3.5, "doubt": "Its energy was slow to settle, probably as electrons drifted into a level that the hole pulls down. So every functional's value may include some or all of that transfer, and a measured line may be split, or lie higher. ", "binding_energy_eV": {"r²SCAN": 110.17, "HSE06": 110.34, "PBEsol": 109.88}, "shifts": [{"from": "the substrate's own line", "eV": {"r²SCAN": 2.78, "HSE06": 2.91, "PBEsol": 2.6}, "initial-state_part_in_r²SCAN_eV": 2.72, "final-state_part_in_r²SCAN_eV": 0.06}, {"from": "free SiCl4's Si bonded to 4 Cl", "eV": {"r²SCAN": -0.03, "HSE06": 0.06, "PBEsol": -0.11}, "initial-state_part_in_r²SCAN_eV": 1.21, "final-state_part_in_r²SCAN_eV": -1.24}], "in_r²SCAN": {"bader_charge_without_and_with_the_hole_e": [2.88, 2.25], "species'_gain_of_bader_electrons_with_the_hole": 0.22, "correction_for_the_hole's_images_already_included_eV": 2.47}}, {"line": "Cl 2p3/2", "atom": "Cl2", "which_is": "Cl in SiCl4, bonded to Si, and to Si of the surface", "atoms_like_it_with_itself": 1, "bond_lengths_ang": {"Si": [2.14], "surface Si": [2.39]}, "height_over_the_clean_face's_outermost_heavy_atom_ang": 2.5, "binding_energy_eV": {"r²SCAN": 207.33, "HSE06": 207.34, "PBEsol": 207.2}, "shifts": [{"from": "free SiCl4's Cl bonded to Si", "eV": {"r²SCAN": 0.62, "HSE06": 0.63, "PBEsol": 0.51}, "initial-state_part_in_r²SCAN_eV": 2.15, "final-state_part_in_r²SCAN_eV": -1.53}], "in_r²SCAN": {"bader_charge_without_and_with_the_hole_e": [-0.74, -0.04], "species'_gain_of_bader_electrons_with_the_hole": 0.15, "correction_for_the_hole's_images_already_included_eV": 2.39}}, {"line": "Cl 2p3/2", "atom": "Cl3", "which_is": "Cl in SiCl4, bonded to Si", "atoms_like_it_with_itself": 3, "bond_lengths_ang": {"Si": [2.0]}, "height_over_the_clean_face's_outermost_heavy_atom_ang": 3.0, "binding_energy_eV": {"r²SCAN": 206.76, "HSE06": 206.76, "PBEsol": 206.68}, "shifts": [{"from": "free SiCl4's Cl bonded to Si", "eV": {"r²SCAN": 0.04, "HSE06": 0.04, "PBEsol": -0.02}, "initial-state_part_in_r²SCAN_eV": 1.08, "final-state_part_in_r²SCAN_eV": -1.04}], "in_r²SCAN": {"bader_charge_without_and_with_the_hole_e": [-0.7, 0.04], "species'_gain_of_bader_electrons_with_the_hole": 0.1, "range_of_the_like_atoms'_initial-state_shifts_from_this_one_eV": [-0.1, 0.16], "correction_for_the_hole's_images_already_included_eV": 2.5}}, {"line": "Si 2p3/2", "atom": "Si4", "which_is": "surface Si bonded to 3 N, and to Cl of the species", "atoms_like_it_with_itself": 1, "bond_lengths_ang": {"N": [1.65, 1.67, 1.67], "species Cl": [2.39]}, "height_over_the_clean_face's_outermost_heavy_atom_ang": 0.2, "binding_energy_eV": {"r²SCAN": 108.29, "HSE06": 108.42, "PBEsol": 108.12}, "shifts": [{"from": "the substrate's own line", "eV": {"r²SCAN": 0.9, "HSE06": 0.98, "PBEsol": 0.85}, "initial-state_part_in_r²SCAN_eV": 0.9, "final-state_part_in_r²SCAN_eV": 0.0}], "in_r²SCAN": {"bader_charge_without_and_with_the_hole_e": [3.01, 2.87], "correction_for_the_hole's_images_already_included_eV": 2.08}}], "agreement_of_the_functionals": {"shifts_whose_sign_they_agree_on": 3, "shifts_whose_sign_they_disagree_on": 0, "other_shifts_within_0.1_eV_of_zero_in_one_or_more": 2, "their_mean_span": "0.16 eV, or 18% of the shifts' mean size"}, "clean_face's_top_atoms'_binding_energies_in_r²SCAN_eV": ["Si bonded to 3 N, 0.1 Å deep: 108.28", "Si bonded to 4 N, 0.7 Å deep: 106.92", "Si bonded to 4 N, 0.6 Å deep: 108.38"], "structure": {"about": "In Å, with z along the outward normal. The atoms with lines are numbered, and the rest of the species and the slab's nearest atoms follow.", "cell_ang": [[11.558, 0.0, 0.0], [-1.572, 11.451, 0.0], [0.0, 0.0, 22.0]], "atoms": ["Si1 0.00 0.00 0.00", "Cl2 -0.78 -1.78 -0.91", "Cl3 -1.21 1.52 -0.48", "Si4 -0.40 -1.58 -3.26", "Cl 1.85 0.20 -0.69", "Cl -0.10 -0.44 1.96", "N -1.42 -2.76 -3.81", "N -0.90 -0.01 -3.49", "N 1.24 -1.88 -3.46", "Si 0.13 1.11 -4.44", "Si 2.21 -0.72 -4.43", "Si 1.92 -3.32 -4.00", "Si -2.43 0.47 -4.02", "Si -3.12 -2.50 -4.18", "Si -0.93 -4.41 -4.18", "N 3.11 0.21 -3.46", "N 1.02 0.02 -5.48", "N -3.54 -0.78 -3.96", "N 0.83 -4.59 -3.96", "N 0.93 2.11 -3.45", "N -3.12 1.93 -3.47"]}, "run_times": ["the ground state of a slab in VASP, in PBEsol and then r²SCAN and then HSE06, with its answer to a field (101 atoms): 785 s on 16 vCPUs (AMD EPYC).", "a core hole of a slab in VASP, in PBEsol and then r²SCAN and then HSE06, 4 runs (101 atoms): 360 to 401 s each on 16 vCPUs (AMD EPYC, Intel Xeon)."]}